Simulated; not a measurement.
{"formula": "Cs2CdNp2Se6", "space_group": "C2/m", "property": "band gap", "method": {"name": "HSE06, without phonons or spin–orbit coupling", "program": "dft", "known_error": "We have no test on such magnets, and in our tests on four magnetic dioxides of actinides HSE06 missed the measured gap by 0.3 eV on average."}, "notes": ["HSE06's band edges were sought on its k-mesh, at points where the ground state's bands lie at or near their edges, and where its own levels pointed to a narrower gap. So a place that symmetry doesn't fix is usually taken from those bands, and is only rough.", "Spin–orbit coupling, which is left out, splits a partly filled f shell, and may change this gap markedly.", "Coordinates of k are in the reciprocal axes of the conventional cell.", "The remaining notes are on the crystal's structure and ground state.", "A partly filled 5f shell has several states in r²SCAN, and a calculation can end in one that is up to 0.1 eV per atom above the lowest, with another gap and another ranking of the magnetic orders.", "The ground state's moments on neptunium are the spins alone, without the orbital moments that spin–orbit coupling brings. The real moments on neptunium, and their order, may be quite different, or they may vanish.", "r²SCAN puts the filled 5f levels of neptunium too high and the empty ones too low, so the real gap may be much wider than r²SCAN's.", "r²SCAN+rVV10 can choose the wrong magnetic order, or give one to a crystal that really has none."], "caution": "Some of these results are doubtful; see the notes after them.", "structure": {"cell": {"a": 7.215, "b": 12.352, "c": 8.766, "beta": 104.9}, "sites": [["Cs", "4g", 0, 0.1629, 0], ["Cd", "2c", 0, 0, 0.5], ["Np", "4h", 0, 0.3328, 0.5], ["Se", "4i", 0.2768, 0, 0.3184], ["Se", "8j", 0.2308, 0.1705, 0.6843]], "relaxed_in": "r²SCAN+rVV10", "starting_structure": "a calculated one from the Alexandria database"}, "values": {"band_gap_eV": 2.23, "gap_type": "indirect", "valence_top_at": "Γ", "conduction_bottom_at": "near k = (0, 0.53, 0)", "least_direct_gap_eV": 2.36, "least_direct_gap_at": "Γ", "band_gap_with_spin_orbit_eV": null}, "ground_state": {"method": "r²SCAN+rVV10", "program": "dft", "energy_above_hull_meV_per_atom": 61, "band_gap_eV": 1.13, "band_gap_with_spin_orbit_eV": 1.04, "magnetic_order": "antiferromagnetic"}, "notes_on_the_results": {"notes": ["At their nearest, the two edges' k-points lie 0.27 Å⁻¹ apart.", "HSE06's state is the lower of two that were found with the d or f orbitals filled differently, by 9 meV per atom.", "HSE06 with spin–orbit coupling isn't set up here for magnets. The change that the coupling makes in r²SCAN+rVV10 would leave a gap of 2.15 eV, but what it does to this partly filled shell there needn't hold in HSE06.", "The remaining notes are on the crystal's structure and ground state.", "Against the structure on which the magnetic orders were first compared, the lowest one's relaxation strains the crystal by up to 1.4% and shifts atoms by up to 0.06 Å."]}, "run_times": {"this_property": ["HSE06 single point with band energies, 2 runs (11 atoms, 3×3×3 k-mesh, bands at 6 k-points, spin-polarised): 9.6 to 10 min each on 16 vCPUs (Intel Xeon).", "PBEsol+U single point, 2 runs (11 atoms, 8 k-points, spin-polarised): 32 to 77 s each on 4 vCPUs (Intel Xeon).", "PBEsol+U search for the lowest filling of the orbitals (11 atoms, 8 k-points, spin-polarised, light settings): 4.3 min on 4 vCPUs (Intel Xeon).", "Together these used 5.6 vCPU-hours."]}}